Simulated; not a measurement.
{"formula": "C3H10Cd2N2Se2", "space_group": "Cmc2_1", "property": "electric field gradients and quadrupole couplings", "method": {"name": "r²SCAN+rVV10", "program": "dft", "known_error": "In our tests on 74 crystals, 83 quadrupole couplings of various elements lay typically 10% from the measured ones, and within 25% four times in five, though small ones can be far off."}, "notes": ["The gradients are for atoms at rest. Vzz is the tensor's principal value of largest size. A coupling is the size of eQVzz/h, for the isotope's tabulated quadrupole moment Q (Stone, IAEA, INDC(NDS)-0833, 2021). A site's number counts its element's sites in the structure's order.", "Our tests had no ²H, and no ¹⁴N in a molecule. Where water or a CH₃, NH₃ or NH₄ group turns, a measured coupling is an average, and can be far smaller.", "The remaining notes are on the crystal's structure and ground state.", "The gap in r²SCAN+rVV10 is typically 20 to 30% too narrow, by our tests."], "values": {"sites": {"N": {"Vzz_1e21_V_per_m2": -6.85, "asymmetry": 0.36, "Vzz_axis": "at 69° to the line to its nearest atom, an H", "isotope": "14N", "quadrupole_coupling_size_MHz": 3.39, "highest_NQR_line_MHz": 2.85}, "H1": {"Vzz_1e21_V_per_m2": 2.71, "asymmetry": 0.01, "isotope": "2H", "quadrupole_coupling_size_MHz": 0.187, "highest_NQR_line_MHz": 0.141}, "H2": {"Vzz_1e21_V_per_m2": 2.7, "asymmetry": 0.02, "isotope": "2H", "quadrupole_coupling_size_MHz": 0.187, "highest_NQR_line_MHz": 0.141}, "H3": {"Vzz_1e21_V_per_m2": 2.66, "asymmetry": 0.06, "isotope": "2H", "quadrupole_coupling_size_MHz": 0.184, "highest_NQR_line_MHz": 0.141}, "H4": {"Vzz_1e21_V_per_m2": 2.65, "asymmetry": 0.06, "isotope": "2H", "quadrupole_coupling_size_MHz": 0.183, "highest_NQR_line_MHz": 0.14}, "H5": {"Vzz_1e21_V_per_m2": 3.28, "asymmetry": 0.12, "isotope": "2H", "quadrupole_coupling_size_MHz": 0.227, "highest_NQR_line_MHz": 0.177}, "H6": {"Vzz_1e21_V_per_m2": 3.29, "asymmetry": 0.12, "isotope": "2H", "quadrupole_coupling_size_MHz": 0.227, "highest_NQR_line_MHz": 0.177}, "Cd": {"Vzz_1e21_V_per_m2": 5.01, "asymmetry": 0.73}, "C1": {"Vzz_1e21_V_per_m2": 0.26, "asymmetry": 0.79}, "C2": {"Vzz_1e21_V_per_m2": 2.45, "asymmetry": 0.35}, "Se": {"Vzz_1e21_V_per_m2": 3.39, "asymmetry": 0.73}}}, "structure": {"cell": {"a": 20.59, "b": 6.852, "c": 6.744}, "sites": [["N", "8b", 0.1224, 0.1885, 0], ["H", "4a", 0, 0.0124, 0], ["H", "4a", 0, 0.2047, 0.1745], ["H", "8b", 0.0605, 0.2254, 0.7596], ["H", "8b", 0.0599, 0.4166, 0.9327], ["H", "8b", 0.1258, 0.2182, 0.1482], ["H", "8b", 0.1276, 0.0409, 0.9844], ["Cd", "8b", 0.21, 0.3489, 0.8524], ["C", "4a", 0, 0.1719, 0.0152], ["C", "8b", 0.0605, 0.2573, 0.9187], ["Se", "8b", 0.1798, 0.2956, 0.4757]], "relaxed_in": "r²SCAN+rVV10", "starting_structure": "a measured one from the Crystallography Open Database"}, "ground_state": {"method": "r²SCAN+rVV10", "program": "dft", "energy_above_hull_meV_per_atom": 54, "magnetic_order": "none"}, "notes_on_the_results": {"notes": ["By Löwdin's projections, N's p orbital along the axis of Vzz holds 1.73 electrons, and the two across it 1.27 each on average. These counts move charge from anions to cations, so they compare only between sites with like neighbours, and to about 0.03 electron. In our tests such counts followed large changes of a gradient, but not always those of about 10%."]}, "run_times": {"this_property": ["r²SCAN+rVV10 single point with electric field gradients (38 atoms, 100 k-points): 20 s on 16 vCPUs (AMD EPYC).", "r²SCAN+rVV10 single point (38 atoms, 100 k-points): 30 s on 16 vCPUs (AMD EPYC).", "Together these used 13 vCPU-minutes."]}}